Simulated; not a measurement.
{"formula": "Ba4Pd5As5", "space_group": "Cmcm", "property": "electric field gradients and quadrupole couplings", "method": {"name": "r²SCAN", "program": "dft", "known_error": "In our tests on 74 crystals, 83 quadrupole couplings of various elements lay typically 10% from the measured ones, and within 25% four times in five, though small ones can be far off."}, "notes": ["The gradients are for atoms at rest. Vzz is the tensor's principal value of largest size. A coupling is the size of eQVzz/h, for the isotope's tabulated quadrupole moment Q (Stone, IAEA, INDC(NDS)-0833, 2021). A site's number counts its element's sites in the structure's order."], "caution": "Some of these results are doubtful; see the notes after them.", "structure": {"cell": {"a": 4.413, "b": 33.234, "c": 9.22}, "sites": [["Ba", "8f", 0, 0.1932, 0.0021], ["Ba", "8f", 0, 0.4219, 0.5009], ["Pd", "4a", 0, 0, 0], ["Pd", "4c", 0, 0.1181, 0.25], ["Pd", "4c", 0, 0.5001, 0.25], ["Pd", "4c", 0, 0.7316, 0.25], ["Pd", "4c", 0, 0.8818, 0.25], ["As", "4c", 0, 0.0414, 0.25], ["As", "4c", 0, 0.2691, 0.25], ["As", "4c", 0, 0.3464, 0.25], ["As", "4c", 0, 0.6547, 0.25], ["As", "4c", 0, 0.9582, 0.25]], "relaxed_in": "r²SCAN", "starting_structure": "a guess, made by putting other elements into another crystal's structure, and relaxing or resizing it with learned potentials"}, "values": {"sites": {"Ba1": {"Vzz_1e21_V_per_m2": -5.39, "asymmetry": 0.13, "isotope": "137Ba", "quadrupole_coupling_size_MHz": 30.8, "highest_NQR_line_MHz": 15.4}, "Ba2": {"Vzz_1e21_V_per_m2": 5.82, "asymmetry": 0.29, "isotope": "137Ba", "quadrupole_coupling_size_MHz": 33.2, "highest_NQR_line_MHz": 16.8}, "Pd1": {"Vzz_1e21_V_per_m2": null}, "Pd2": {"Vzz_1e21_V_per_m2": null}, "Pd3": {"Vzz_1e21_V_per_m2": null}, "Pd4": {"Vzz_1e21_V_per_m2": null}, "Pd5": {"Vzz_1e21_V_per_m2": null}, "As1": {"Vzz_1e21_V_per_m2": 11.1, "asymmetry": 0.23, "Vzz_axis": "along b (along its bonds to As and Pd)", "isotope": "75As", "quadrupole_coupling_size_MHz": 83.3, "highest_NQR_line_MHz": 42.0}, "As2": {"Vzz_1e21_V_per_m2": 23.1, "asymmetry": 0.71, "Vzz_axis": "along b (towards a neighbouring As)", "isotope": "75As", "quadrupole_coupling_size_MHz": 173, "highest_NQR_line_MHz": 93.7}, "As3": {"Vzz_1e21_V_per_m2": 22.5, "asymmetry": 0.67, "Vzz_axis": "along b (towards a neighbouring As)", "isotope": "75As", "quadrupole_coupling_size_MHz": 169, "highest_NQR_line_MHz": 90.8}, "As4": {"Vzz_1e21_V_per_m2": -11.5, "asymmetry": 0.19, "Vzz_axis": "along c", "isotope": "75As", "quadrupole_coupling_size_MHz": 86.5, "highest_NQR_line_MHz": 43.5}, "As5": {"Vzz_1e21_V_per_m2": 7.97, "asymmetry": 0.27, "Vzz_axis": "along b (along its bonds to As and Pd)", "isotope": "75As", "quadrupole_coupling_size_MHz": 59.9, "highest_NQR_line_MHz": 30.3}}}, "ground_state": {"method": "r²SCAN", "program": "dft", "energy_above_hull_meV_per_atom": 0, "magnetic_order": "none"}, "notes_on_the_results": {"notes": ["In 10²¹ V/m², Vzz comes out as +6.49 (asymmetry 0.08) at Pd1, +10.5 (asymmetry 0.78) at Pd2, +5.63 (asymmetry 0.13) at Pd3, +9.0 (asymmetry 0.41) at Pd4 and +11.2 (asymmetry 0.35) at Pd5. That isn't given as a value, since it's what is left of large parts that cancel, on which our codes have disagreed.", "At As1, a coarser mesh of k-points changes the gradient by 5%.", "At As5, a coarser mesh of k-points changes the gradient by 7%.", "By Löwdin's projections, As2's p orbital along the axis of Vzz holds 0.97 electrons, and the two across it 1.35 each on average; As3's p orbital along the axis of Vzz holds 0.99 electrons, and the two across it 1.35 each on average; As4's p orbital along the axis of Vzz holds 1.39 electrons, and the two across it 1.22 each on average. These counts move charge from anions to cations, so they compare only between sites with like neighbours, and to about 0.03 electron. In our tests such counts followed large changes of a gradient, but not always those of about 10%.", "At Ba1 and Ba2, a coarser mesh of k-points may change the gradient by up to a quarter, or by 0.04 × 10²¹ V/m² where it is small."]}, "run_times": {"this_property": ["r²SCAN single point with electric field gradients, 2 runs (28 atoms): 54 s (120 k-points) and 88 s (144 k-points) on 16 vCPUs (Intel Xeon).", "r²SCAN single point (28 atoms, 144 k-points): 94 s on 16 vCPUs (Intel Xeon).", "Together these used 63 vCPU-minutes."]}}